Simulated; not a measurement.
{"step": "O–H → H on another O, sought towards the channel's middle, in a cell of charge +1", "site": "one of the stack's own O atoms", "place": "3.0 Å into the amorphous SiO₂ from interface 2, amorphous InGaZnO₄ over amorphous SiO₂", "stack": "amorphous SiO₂ on amorphous InGaZnO₄ (model 2)", "series": ["a proton's hop in amorphous SiO₂, towards the channel's middle, in a stack of amorphous SiO₂ on amorphous InGaZnO₄ (model 2), by its depth at interface 2, amorphous InGaZnO₄ over amorphous SiO₂"], "model": "The clean cell has 245 atoms and is 11.0 × 11.0 Å in the plane. It repeats 14 Å of amorphous InGaZnO₄ and 13 Å of amorphous SiO₂, with no vacuum. The periodic stack has 14 Å of amorphous InGaZnO₄ and 13 Å of amorphous SiO₂, with two abrupt interfaces and no hydrogen. Both glasses were melted and quenched together, with walls to keep their cations from mixing, on the learned potential NEP89, and then annealed on the learned potential PET-MAD, while a restraint kept the layers from polarising along the normal. This one was chosen from 8 that r²SCAN relaxed, by their energies, gaps, built-in fields and odd coordinations. r²SCAN aged it by keeping whichever of 280 local disturbances lowered it, and relaxed its atoms and its period at a fixed area. It is one model of many possible local structures.", "method": "Plane-wave PAW DFT in our DFT code, with waves that fade out about a cutoff of 510 eV and end at 561, the one k-point (¼, ¼, ¼) and 0.01 eV of Gaussian smearing. A model of springs sketched routes for this step, with its possible partners and the sides from which they meet. A learned potential followed those, and proposed 3 routes. The meta-GGA r²SCAN took a single point at each one's top, and relaxed the ends of the lowest 1, with all atoms free in a fixed lattice. It ran a climbing-image nudged elastic band of five inner images on 1 of them. The screened hybrid HSE06 then relaxed that route's ends and band again. The values in the double range-separated hybrid HISS are single points on HSE06's structures. A charge's periodic images are removed by this study's own solution of Komsa and Pasquarello's model for layered dielectrics. A band edge is the bulk's in the same functional, lined up by the potential in its layer. Every functional's start, top and end were solved with a search for lower electronic states. This is one step at one site of one model, and another mechanism can be lower. The energies have no vibrations, tunnelling or temperature.", "known_errors": "Against 10 measured activation energies of H₂'s reaction with dangling bonds and of the H's loss, with zero-point terms, HSE06 was 0.35 eV off on average (16% of their size). That missed our marks, but beat predicting no change between like cases. The others' mean misses were: HISS 0.36 eV (17%), r²SCAN 0.39 eV (18%). At the Si and Ge of a channel, its barriers counted from H₂ in the gas were on average 0.33 eV too low (21%), and its energies to free an H atom 0.48 eV too high (18%). Some of the measured barriers count from H₂ dissolved in the oxide, which could move that first error by 0.1 eV (6%) either way. Those are all in Si, SiGe, SiC or SiO₂, and no other material's, passivant's or step's energy was checked. In 162 cases drawn at random, a wider search from another seed found a top over 0.1 eV lower in r²SCAN for 11, by up to 1.05 eV (65% of its barrier). In 124 cases, VASP's r²SCAN barrier on the same structures differed by 0.01 eV on average (0.9%).", "conventions": "The reaction energy is the end's less the start's. Each is this route's own local minimum, with the reactants or the products side by side, and their lowest form can lie well under it. Atoms keep their numbers in the clean stack, but for added ones and the site's own H, which follow those, and z runs across the layers. Each near atom is given in one periodic image, so a bond may cross the cell's edge. An IAO charge is an atom's charge in our DFT code's intrinsic atomic orbitals. This thin cell's gap is wider than the bulk's, so it can hold a carrier on atoms that it would leave in a thick layer.", "bonds_in_HSE06": {"broken": ["O93–H246"], "formed": ["O240–H246"]}, "barrier_eV": {"HSE06": 0.19, "HISS": 0.26, "r²SCAN": 0.17}, "reverse_barrier_eV": {"HSE06": 0.14, "HISS": 0.19, "r²SCAN": 0.11}, "reaction_energy_eV": {"HSE06": 0.05, "HISS": 0.07, "r²SCAN": 0.06}, "agreement_of_the_functionals": {"spread_of_the_barrier": "0.09 eV, or 47% of HSE06's barrier", "all_give_the_reaction_energy_one_sign": true}, "paths": {"HSE06": {"distance_along_it_angstrom": [0.0, 0.38, 0.75, 1.08, 1.31, 1.54, 1.8], "uncorrected_energy_eV": [0.0, 0.01, 0.06, 0.22, 0.15, 0.11, 0.1], "lengths_angstrom": {"O93–H246": [1.0, 1.0, 1.03, 1.26, 1.53, 1.7, 1.78], "O240–H246": [1.78, 1.72, 1.57, 1.2, 1.04, 1.01, 1.0]}}, "r²SCAN": {"distance_along_it_angstrom": [0.0, 0.28, 0.61, 0.89, 1.13, 1.33, 1.57], "uncorrected_energy_eV": [0.0, 0.01, 0.06, 0.19, 0.12, 0.1, 0.09], "lengths_angstrom": {"O93–H246": [1.0, 1.01, 1.04, 1.27, 1.56, 1.69, 1.77], "O240–H246": [1.77, 1.69, 1.52, 1.2, 1.04, 1.01, 1.0]}}}, "hydrogen's_vibrations_in_r²SCAN": {"moving_atoms_with_all_others_held": ["H246"], "harmonic_modes_per_cm": {"start": [763, 1357, 2981], "top": ["523i", 1123, 1627], "end": [716, 1260, 2964]}, "zero_point_energy_to_add_eV": {"barrier": {"H": -0.146, "D": -0.103}, "reverse_barrier": {"H": -0.136, "D": -0.096}, "reaction_energy": {"H": -0.01, "D": -0.007}}}, "electrons_in_HSE06": {"gap of amorphous InGaZnO₄, eV": 2.62, "start": {"iao_charges": {"H246": 0.41, "O93": -0.76, "O240": -0.91}}, "top": {"iao_charges": {"H246": 0.39, "O93": -0.84, "O240": -0.81}}, "end": {"iao_charges": {"H246": 0.42, "O93": -0.92, "O240": -0.74}}}, "ends_in_HSE06": {"start": [{"atom": "H246", "bonds_angstrom": {"O93": 0.995}}, {"atom": "O93", "bonds_angstrom": {"H246": 0.995, "Si155": 1.755, "Si175": 1.779}, "bond_angles_degrees": [104.6, 108.3, 134.9]}, {"atom": "O240", "bonds_angstrom": {"Si141": 1.627, "Si166": 1.66}, "bond_angles_degrees": [133.0]}], "end": [{"atom": "H246", "bonds_angstrom": {"O240": 0.998}}, {"atom": "O93", "bonds_angstrom": {"Si155": 1.656, "Si175": 1.66}, "bond_angles_degrees": [135.3]}, {"atom": "O240", "bonds_angstrom": {"H246": 0.998, "Si141": 1.719, "Si166": 1.758}, "bond_angles_degrees": [107.0, 117.6, 132.2]}]}, "near_atoms_in_HSE06_angstrom": {"start": {"H246": [0.27, 0.22, -0.28], "O240": [-0.84, -0.53, 0.9], "O93": [1.09, 0.52, -0.77], "Si141": [0.24, -0.77, 2.09], "O198": [1.65, -0.86, 1.29], "Si175": [2.41, -0.45, -0.08], "Si155": [0.61, 0.99, -2.39], "O138": [-0.95, 0.86, -2.2], "Si166": [-2.49, -0.34, 0.88], "O67": [-2.66, 0.89, -0.15], "O196": [2.32, -1.64, -1.15], "Si165": [-2.22, 1.61, -1.5], "O94": [0.33, 0.43, 3.16], "O108": [-3.21, -1.69, 0.33], "O242": [1.2, 2.49, -2.49], "O217": [0.13, -2.15, 2.91], "O132": [1.09, 0.03, -3.61], "O103": [-2.92, 0.04, 2.36], "O206": [3.76, 0.21, 0.34], "O229": [3.15, 0.89, -2.59], "Si147": [2.83, 2.54, -2.65]}, "top, those over 0.1 Å from the start": {"H246": [0.0, 0.0, 0.0], "O240": [-0.74, -0.43, 0.84], "O93": [0.98, 0.41, -0.67], "O198": [1.68, -0.93, 1.35], "Si155": [0.6, 0.92, -2.25], "O242": [1.21, 2.43, -2.35], "O132": [1.09, -0.01, -3.49], "O103": [-2.82, 0.01, 2.36], "O206": [3.69, 0.28, 0.38]}, "end, those over 0.1 Å from the start": {"H246": [-0.3, -0.17, 0.1], "Si141": [0.31, -0.71, 2.17], "Si155": [0.67, 0.95, -2.27]}}, "run_times": ["r²SCAN relaxation in our DFT code (245 atoms): 64 s on 16 vCPUs (AMD EPYC).", "r²SCAN single point with a search for lower states in our DFT code, 4 runs (245 to 246 atoms): 119 to 198 s each on 16 vCPUs (AMD EPYC).", "sketches of the reaction's routes from a model of springs: 3 s on 2 vCPUs (AMD EPYC).", "searches for saddles and their ends with a learned potential, and not DFT (246 atoms): 26 s on one shared H100.", "r²SCAN single point in our DFT code, 3 runs (246 atoms): 34 to 38 s each on 16 vCPUs (AMD EPYC).", "r²SCAN relaxation of a reaction's end in our DFT code, 2 runs (246 atoms): 85 to 93 s each on 16 vCPUs (AMD EPYC).", "r²SCAN elastic band in our DFT code (246 atoms): 446 s on 16 vCPUs (AMD EPYC).", "HSE06 relaxation in our DFT code (245 atoms): 499 s on 16 vCPUs (AMD EPYC).", "HSE06 single point with a search for lower states in our DFT code, 3 runs (245 to 246 atoms): 35 to 37 s each on one H200.", "HSE06 relaxation of a reaction's end in our DFT code, 2 runs (246 atoms): 20 to 23 s each on one H100.", "HSE06 elastic band in our DFT code (246 atoms): 84 s on one H200.", "HSE06 single point with a search for lower states in our DFT code (246 atoms): 38 s on one H100.", "HISS single point with a search for lower states in our DFT code, 4 runs (245 to 246 atoms): 49 to 67 s each on one H200.", "r²SCAN displacements of hydrogen in our DFT code, 3 runs (246 atoms): 136 to 177 s each on 16 vCPUs (AMD EPYC)."]}